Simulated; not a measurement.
{"formula": "Ca2SiB2O7", "space_group": "P-42_1m", "property": "point defect", "of": {"defect": "Ca vacancy"}, "method": {"name": "DD-RSH-CAM supercell at one k-point, with the atoms held where r²SCAN left them after a search in PBEsol, and corrected for its size", "program": "VASP 6.6.1, with our DFT code for the band gap and the permittivities, and pydefect 0.10.1 for the correction"}, "notes": ["Charges from +4 to −2 were calculated, in a supercell of 96 atoms whose images lie 10.0 Å apart. There, at one mean-value k-point, away from Γ, VASP relaxed 50 defect structures with PBEsol, and then, with r²SCAN, the best at each charge that the defect held. A relaxation stops, often at its first step in the second functional, once it is predicted to gain under 4 meV more in the first or 8 meV in the second, and that gain is counted. One that runs out of steps may have up to 50 meV left. The size correction (after Kumagai and Oba) uses a static permittivity of 7.6 to 9.4 by axis.", "Only the nearest neighbours are listed, so longer bonds may be left out.", "In our tests on nine oxides of Zn, Cd or main-group metals, DD-RSH-CAM's gap was always wider than the measured one, by 0.7 eV on average. So this gap may be too wide, and levels may lie nearer one edge or both than is given.", "The remaining notes are on the crystal's structure and ground state.", "The gap in r²SCAN is typically 20 to 30% too narrow, by our tests."], "caution": "Some of these results are doubtful; see the notes after them.", "structure": {"cell": {"a": 7.103, "c": 4.806}, "sites": [["Ca", "4e", 0.1604, 0.6604, 0.4895], ["Si", "2a", 0, 0, 0], ["B", "4e", 0.3671, 0.8671, 0.0381], ["O", "2c", 0, 0.5, 0.8413], ["O", "4e", 0.3559, 0.8559, 0.7513], ["O", "8f", 0.0788, 0.1763, 0.813]], "relaxed_in": "r²SCAN", "starting_structure": "a measured one from the Crystallography Open Database"}, "values": {"host_band_gap_eV": 9.78, "stable_charges": null, "transition_levels": [{"charges": "+2/-1", "above_valence_band_eV": null, "below_conduction_band_eV": null}, {"charges": "-1/-2", "above_valence_band_eV": 3.76, "below_conduction_band_eV": 6.03}]}, "ground_state": {"method": "r²SCAN", "program": "our DFT code", "energy_above_hull_meV_per_atom": 0, "magnetic_order": "none"}, "notes_on_the_results": {"notes": ["VASP then ran DD-RSH-CAM on five of the defect's structures and on the perfect cell, with the atoms held. Those are the states that were stable in r²SCAN or might become so, and the hybrid hasn't tested any other charge. The valence-band top is the perfect cell's highest level, moved by r²SCAN's step from its k-point to the true top, and the gap of 9.8 eV is DD-RSH-CAM's by our DFT code. DD-RSH-CAM's share of exact exchange falls from 100% at short range to 33% at long range, which is the inverse of the crystal's electronic permittivity, and is half way between at 0.3 Å.", "As the Fermi level rises through the gap, the defect's charge seems to go from +2 to −1, then −2. (+2/−1) isn't settled: at a charge of 0, a further hole may well be held like the one before it, but this method can't show by how much. Whatever that state's energy, the charges +1 and −1 cross 2.56 eV above the valence-band top and 7.22 eV below the conduction-band bottom, so the acceptor level is at least that deep. The charge of +2 may not be stable at all, since the state at a charge of 0 may lie lower. (−1/−2) lies 3.76 eV above the valence-band top and 6.03 eV below the conduction-band bottom.", "Counting from the valence-band top, the study from r²SCAN's energies, in HSE06's gap of 7.7 eV, has (+2/−1) unsettled at 1.00 eV; (−1/−2) at 2.88 eV. That puts (−1/−2) 4.85 eV below HSE06's conduction-band bottom. That study's energy at a charge of −1 isn't plain r²SCAN's, whose self-interaction tends to spread a carrier. The trapped hole's energy is taken from its orbital, as calculated in the same structure without that carrier. Not all of that study's levels are settled.", "At a charge of −2, its 8 nearest O (at first 2.33 to 2.58 Å away) move about 0.1 Å outwards. At a charge of −1, with one unpaired electron and 83% of the atoms' spin on one O, its 8 nearest O (at first 2.33 to 2.58 Å away) move by up to 0.2 Å outwards. At a charge of +2, one O atom nearby moves 2.6 Å, into the empty site, and then has 2 O at 1.48 Å.", "At a charge of +2, DD-RSH-CAM leaves a force of 2.3 eV/Å, net of any in the perfect cell, on an atom, so that state might gain up to some tenths of an eV by relaxing. With self-interaction taken out, the study in r²SCAN traps a hole 2.88 eV from the valence-band top, at a charge of −1. Methods can differ by half an eV or more on such a carrier, even on one structure.", "At a charge of +4 and 0 at least one starting structure didn't settle, or rearranged the whole cell, and is left out. At a charge of 0 or above, the vacancy's holes can bond the anions around it in many ways. So further starting structures brought those anions together, or moved one towards the empty site. The most promising new structures, if any, were also relaxed in r²SCAN, and count where it finds them clearly lower. A still lower one isn't ruled out.", "These further numbers aren't settled. By DD-RSH-CAM's own states, at +2, +1, −1 and −2, (+2/−1) lies 2.60 eV above the valence-band top."], "on_the_method": {"known_error": "This sort of defect wasn't checked systematically, but donors' levels deeper than 0.1 eV were 0.4 eV from measured ones on average, and anion vacancies' 0.2 eV."}}, "run_times": {"this_property": ["Our DFT code, r²SCAN DFPT permittivity and Born charges with their ground state (24 atoms, 48 k-points, further k-points of its own for the field's response): 13 s on 16 vCPUs (AMD EPYC).", "Our DFT code, RPA@r²SCAN dielectric matrix at one q-point with its ground state (24 atoms, 2 k-points, 1,011 empty bands, 150 eV screening cutoff): 22 s on 16 vCPUs (Intel Xeon).", "Our DFT code, DD-RSH-CAM single point (24 atoms, 36 k-points): 69 s on 16 vCPUs (Intel Xeon Platinum 8259CL).", "Our DFT code, DD-RSH-CAM's screened stand-in single point with band energies (24 atoms, 36 k-points, bands at 1 k-point): 77 s on 16 vCPUs (Intel Xeon).", "Our DFT code, r²SCAN single point (24 atoms, 48 k-points): 16 s on 4 vCPUs (Intel Xeon).", "Our DFT code, HSE06 single point with band energies (24 atoms, 36 k-points, bands at 1 k-point): 24 s on 16 vCPUs (AMD EPYC).", "Our DFT code, r²SCAN single point with band energies (24 atoms, 108 k-points, bands at 4 k-points): 21 s on 4 vCPUs (Intel Xeon).", "Our DFT code, r²SCAN DFPT Γ-point phonons, permittivity and Born charges with their ground state (24 atoms, 48 k-points, further k-points of its own for the field's response): 52 s on 16 vCPUs (AMD EPYC).", "pydefect, finite-size charge corrections, 48 runs: 1 to 5 s each on 4 vCPUs, summing to 1.9 min.", "Its runs, timed or not, include those on the perfect crystal, and the semilocal search for the defect's structures."]}}